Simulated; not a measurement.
{"fragment": "Al(N(CH3)2)Cp", "formula": "AlC7H11N", "abbreviations": {"Cp": "cyclopentadienyl, C5H5"}, "face": "NiAl(100)", "about": "Part of a network of reactions for the thermal atomic layer deposition of NiAl on itself. The slab was cut from the crystal at rev-vdW-DF2's lattice (a = 2.881 Å), and is 8.6 Å thick, with its lowest 57% of atoms held and Al outermost. In rev-vdW-DF2 its surface energy is 26% above that of the lowest face that was tried, (110), at chemical potentials midway between those of the film's equilibria with its two neighbouring solids. In rev-vdW-DF2's tests of this slab with Cl, CO and an adatom, a finer k-mesh than the energies' moved an energy of adsorption by up to 0.02 eV (1.4%), a wider cell (where the site was the same) by 0.007 eV (0.4%), and more held layers by 0.03 eV (1.9%), where the percentages are of those energies' mean size.", "method": "Plane-wave PAW DFT. rev-vdW-DF2 made the structures and vibrations, from starts that learned potentials proposed, and r²SCAN+rVV10, optB88-vdW and RPBE are single points on those structures. optB88-vdW is close kin to rev-vdW-DF2, so their agreement shows little, and RPBE has no dispersion, so it binds large fragments too weakly. A star marks what is adsorbed. Each fragment is alone in its cell on a clean face, where a film that grows is crowded and rough. Energies are electronic, with no zero-point energy unless they say so. The slab is Al48Ni36, with its lowest 48 atoms held, in a cell of 1.00 nm² by 25 Å, with a dipole correction. Its k-mesh is 2×2 shifted for structures and 3×3 shifted for energies, which are extrapolated from a Gaussian smearing of 0.2 eV. Each energy had a search for lower electronic states. rev-vdW-DF2's also tested for a magnet, and the other methods have spin only where it found one. Free molecules and solids were relaxed in rev-vdW-DF2 too, in cells and meshes of their own, and each method has one cutoff for them and the slab. Atoms count as bonded within 1.22 times the sum of their covalent radii plus 0.1 Å, and hollows of different stacking aren't told apart. Wavenumbers are with the slab held still, so by the reduced mass the stretch of a bond to one of its atoms is too low, by up to about half where that atom is much the lighter.", "search": "The learned potential PET-MAD relaxed 112 starts, which were made by docking it at random sites. It then tried 96 changes to the lowest. Another learned potential relaxed 144 more starts. DFT relaxed 3 of the proposed structures.", "known_errors": ["Against 9 binding energies of H, O and small molecules on Ru, Rh and Ir, derived from measurements, the mean absolute error was 0.33 eV (29% of the mean size) in rev-vdW-DF2, 0.49 (43%) in r²SCAN+rVV10, 0.33 (29%) in optB88-vdW and 0.29 (25%) in RPBE. In rev-vdW-DF2, all of them were too strong. RPBE's error is mostly that of NH₃ and two alkanes, which it binds too weakly or not at all. In rev-vdW-DF2, 7 differences between them of over 0.2 eV (0.61 on average) were 25% off, and 100% had the right sign. So rev-vdW-DF2 missed our pass mark (0.2 eV and 25%, with differences under 50% off and 85% right in sign). Trends between faces are barely tested. No measured case had a halogen, a precursor or a large ligand, or was on Mo or a compound.", "In all 26 whole reactions that were checked against tabulated enthalpies (of metal halides, carbonyls and RuO₄), all four methods put the way from the gaseous precursor to the film too far uphill, by a mean 1.6 to 1.9 eV a molecule (47% to 57% of the mean size). Their spread doesn't show this error, and how it's shared among the steps is unknown.", "A random 75 early fragments were searched again, about three times as hard and from another seed. In rev-vdW-DF2 that found a state over 0.1 eV lower (3% of a mean formation energy) in 6 of them, by at most 0.8 eV. The larger ones among them had had about 50 to 65 starts on PET-MAD, where later ones have 112."], "first_starts_that_became_something_else_on_PET-MAD": {"Al(N(CH3)2)* + (Cp)*": 2}, "formation_energy_eV": {"reaction": "Al(solid) + 7 CH4(g) + NH3(g) → Al(N(CH3)2)(Cp)* + 10 H2(g)", "rev-vdW-DF2": 4.38, "r²SCAN+rVV10": 5.26, "optB88-vdW": 4.1, "RPBE": 7.31, "range": "3.21 eV, 61% of their mean size (1.16 eV without RPBE)", "signs": "agree"}, "in_rev-vdW-DF2": {"bonded": "Al to 4 Al; N to 1 Al; C to 1 Al (×4)", "bonds_to_the_slab_Å": {"Al1–Al(s)": [2.55, 2.83, 2.99, 3.17], "N6–Al(s)": [2.01], "C11–Al(s)": [2.04], "C13–Al(s)": [2.06], "C17–Al(s)": [2.06], "C19–Al(s)": [2.02]}, "own_bonds_Å": {"Al1–N6": 1.97, "C2–N6": 1.48, "N6–C7": 1.48, "C11–C13": 1.56, "Al1–C15": 1.98, "C13–C15": 1.54, "C15–C17": 1.54, "C11–C19": 1.57, "C17–C19": 1.56}, "bader_charge_e": -3.06, "bader_charges_e": {"Al1": 1.08, "C2": 0.29, "N6": -1.53, "C7": 0.27, "C11": -0.61, "C13": -0.6, "C15": -0.65, "C17": -0.61, "C19": -0.62}, "work_function_eV": {"clean": 4.22, "with_it": 3.72}, "largest_move_of_a_slab_atom_Å": 0.21, "poses_and_their_eV_above_it_on_the_structures_mesh": [["Al to 4 Al; N to 1 Al; C to 1 Al (×4)", 0.0], ["Al to 4 Al and 1 Ni; N to 1 Al; C to 1 Al (×2)", 0.67]], "structure_Å": "Al1 0.00 0.00 1.98; C2 1.96 2.01 2.82; H3 1.65 1.90 3.87; H4 1.33 2.78 2.35; H5 3.00 2.37 2.80; N6 1.83 0.72 2.11; C7 2.76 -0.24 2.76; H8 3.81 0.08 2.63; H9 2.63 -1.24 2.34; H10 2.55 -0.29 3.85; C11 -2.83 3.04 1.87; H12 -3.11 3.68 2.73; C13 -1.35 2.55 2.01; H14 -0.74 3.27 2.58; C15 -1.45 1.16 2.68; H16 -1.60 1.24 3.77; C17 -2.69 0.57 1.98; H18 -3.12 -0.30 2.50; C19 -3.70 1.74 1.85; H20 -4.40 1.75 2.71; Al(s) -0.66 2.45 0.08; Al(s) 1.94 0.83 0.10; Al(s) -2.27 0.02 0.04; Al(s) 0.18 -1.74 0.13; Al(s) -3.03 4.01 0.09; Al(s) -4.62 1.62 0.06"}, "notes_on_the_results": {"doubts": ["It has a ring that lies on the slab, and holds its Al by only one carbon, so it's well on the way to splitting."]}, "run_times": ["a search for a fragment's poses with the learned potential PET-MAD (104 atoms): 863 s on 16 vCPUs (Intel Xeon).", "relaxations with a learned potential, and not DFT (104 atoms): 35 s on one shared H100.", "rev-vdW-DF2 relaxation of a slab, 4 runs (84 to 104 atoms): 53 to 110 s each on 16 vCPUs (AMD EPYC, Intel Xeon).", "rev-vdW-DF2 single point on a slab, with a search for lower electronic states, 3 runs (84 to 104 atoms): 25 to 531 s each on 16 vCPUs (AMD EPYC, Intel Xeon).", "r²SCAN+rVV10 single point on a slab, with a search for lower electronic states, 2 runs (84 to 104 atoms): 102 to 214 s each on 16 vCPUs (AMD EPYC, Intel Xeon).", "optB88-vdW single point on a slab, with a search for lower electronic states, 2 runs (84 to 104 atoms): 37 to 66 s each on 16 vCPUs (AMD EPYC, Intel Xeon).", "RPBE single point on a slab, with a search for lower electronic states, 2 runs (84 to 104 atoms): 58 to 62 s each on 16 vCPUs (Intel Xeon).", "rev-vdW-DF2 force constants of an adsorbate by finite differences in the DFT code, 4 runs (104 atoms): 343 to 783 s each on 16 vCPUs (AMD EPYC, Intel Xeon)."]}